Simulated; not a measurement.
{"series": "Responses to fields and strains: AlN with 4 X on cation sites and 4 Hf on cation sites, in a cell of 48 formula units, as a film at +3% strain", "what_changes": "the element X", "about": "These values are gathered from the members' own records, and the series may have further members that aren't given here. A pair of members is compared in the methods that have both. The methods disagree on it if two put it in opposite orders, each by more than any stated margin, and it's otherwise too close to tell if one is within that margin. Signs are counted likewise. A percentage is null where the mean size is within the margin. Agreement between methods doesn't show that they're right.", "quantities": [{"quantity": "the wurtzite phase's static permittivity along c", "methods_and_checks": ["DFT, for one domain at 0 K, from structures that the learned potential PET-MAD proposed. Each functional has its own relaxations. Against measurements, the static permittivity of stress-free cells in r²SCAN+rVV10 had errors of −35 to +15% (9 values) in AlN and its alloys."], "members": [{"member": "Mg", "r²SCAN+rVV10": 12.03, "r²SCAN": 11.99, "PBEsol": 13.12, "LDA": 12.83}, {"member": "Ca", "r²SCAN+rVV10": 12.03, "r²SCAN": 12.01, "PBEsol": 13.12, "LDA": 12.86}, {"member": "Zn", "r²SCAN+rVV10": 12.35, "r²SCAN": 12.35, "PBEsol": 13.44, "LDA": 13.08}], "agreement": {"margin": 0.05, "all methods": {"on_each_member's_sign": {"agree": 3, "disagree": 0}, "on_each_pair's_order": {"agree": 2, "disagree": 0, "too_close_to_tell": 1}}, "r²SCAN against r²SCAN+rVV10": {"on_each_member's_sign": {"agree": 3, "disagree": 0}, "on_each_pair's_order": {"agree": 2, "disagree": 0, "too_close_to_tell": 1}, "mean_difference": -0.02, "mean_absolute_difference_as_percent_of_the_mean_size": 0.2, "mean_absolute_difference_in_changes_between_members_as_percent_of_their_mean_size": 12.5}, "PBEsol against r²SCAN+rVV10": {"on_each_member's_sign": {"agree": 3, "disagree": 0}, "on_each_pair's_order": {"agree": 2, "disagree": 0, "too_close_to_tell": 1}, "mean_difference": 1.09, "mean_absolute_difference_as_percent_of_the_mean_size": 9.0, "mean_absolute_difference_in_changes_between_members_as_percent_of_their_mean_size": 0.0}, "LDA against r²SCAN+rVV10": {"on_each_member's_sign": {"agree": 3, "disagree": 0}, "on_each_pair's_order": {"agree": 2, "disagree": 0, "too_close_to_tell": 1}, "mean_difference": 0.787, "mean_absolute_difference_as_percent_of_the_mean_size": 6.5, "mean_absolute_difference_in_changes_between_members_as_percent_of_their_mean_size": 31.2}}}, {"quantity": "the wurtzite phase's e33, in C/m²", "methods_and_checks": ["DFT, for one domain at 0 K, from structures that the learned potential PET-MAD proposed. Each functional has its own relaxations. Against measurements, the constants e of stress-free cells in r²SCAN+rVV10 had errors of −13 to +24% (14 values) in AlN and its alloys."], "members": [{"member": "Mg", "r²SCAN+rVV10": 2.78, "r²SCAN": 2.68, "PBEsol": 2.95, "LDA": 3.06}, {"member": "Ca", "r²SCAN+rVV10": 2.52, "r²SCAN": 2.44, "PBEsol": 2.72, "LDA": 2.83}, {"member": "Zn", "r²SCAN+rVV10": 2.53, "r²SCAN": 2.44, "PBEsol": 2.7, "LDA": 2.8}], "agreement": {"margin": 0.015, "all methods": {"on_each_member's_sign": {"agree": 3, "disagree": 0}, "on_each_pair's_order": {"agree": 2, "disagree": 0, "too_close_to_tell": 1}}, "r²SCAN against r²SCAN+rVV10": {"on_each_member's_sign": {"agree": 3, "disagree": 0}, "on_each_pair's_order": {"agree": 2, "disagree": 0, "too_close_to_tell": 1}, "mean_difference": -0.09, "mean_absolute_difference_as_percent_of_the_mean_size": 3.4, "mean_absolute_difference_in_changes_between_members_as_percent_of_their_mean_size": 7.7}, "PBEsol against r²SCAN+rVV10": {"on_each_member's_sign": {"agree": 3, "disagree": 0}, "on_each_pair's_order": {"agree": 2, "disagree": 0, "too_close_to_tell": 1}, "mean_difference": 0.18, "mean_absolute_difference_as_percent_of_the_mean_size": 6.9, "mean_absolute_difference_in_changes_between_members_as_percent_of_their_mean_size": 11.5}, "LDA against r²SCAN+rVV10": {"on_each_member's_sign": {"agree": 3, "disagree": 0}, "on_each_pair's_order": {"agree": 2, "disagree": 0, "too_close_to_tell": 1}, "mean_difference": 0.287, "mean_absolute_difference_as_percent_of_the_mean_size": 11.0, "mean_absolute_difference_in_changes_between_members_as_percent_of_their_mean_size": 15.4}}}, {"quantity": "the wurtzite phase's d33 with its plane clamped, in pm/V", "methods_and_checks": ["DFT, for one domain at 0 K, from structures that the learned potential PET-MAD proposed. Each functional has its own relaxations. Against measurements, the constants d of stress-free cells in r²SCAN+rVV10 had errors of −22 to +28% (9 values) in AlN and its alloys."], "members": [{"member": "Mg", "r²SCAN+rVV10": 12.97, "r²SCAN": 12.34, "PBEsol": 15.75, "LDA": 15.85}, {"member": "Ca", "r²SCAN+rVV10": 11.54, "r²SCAN": 11.09, "PBEsol": 14.2, "LDA": 14.33}, {"member": "Zn", "r²SCAN+rVV10": 10.58, "r²SCAN": 10.12, "PBEsol": 12.71, "LDA": 12.64}], "agreement": {"margin": 0.05, "all methods": {"on_each_member's_sign": {"agree": 3, "disagree": 0}, "on_each_pair's_order": {"agree": 3, "disagree": 0}}, "r²SCAN against r²SCAN+rVV10": {"on_each_member's_sign": {"agree": 3, "disagree": 0}, "on_each_pair's_order": {"agree": 3, "disagree": 0}, "mean_difference": -0.513, "mean_absolute_difference_as_percent_of_the_mean_size": 4.4, "mean_absolute_difference_in_changes_between_members_as_percent_of_their_mean_size": 7.5}, "PBEsol against r²SCAN+rVV10": {"on_each_member's_sign": {"agree": 3, "disagree": 0}, "on_each_pair's_order": {"agree": 3, "disagree": 0}, "mean_difference": 2.52, "mean_absolute_difference_as_percent_of_the_mean_size": 21.6, "mean_absolute_difference_in_changes_between_members_as_percent_of_their_mean_size": 27.2}, "LDA against r²SCAN+rVV10": {"on_each_member's_sign": {"agree": 3, "disagree": 0}, "on_each_pair's_order": {"agree": 3, "disagree": 0}, "mean_difference": 2.58, "mean_absolute_difference_as_percent_of_the_mean_size": 22.0, "mean_absolute_difference_in_changes_between_members_as_percent_of_their_mean_size": 34.3}}}, {"quantity": "the wurtzite phase's thickness coupling kt², in %", "methods_and_checks": ["DFT, for one domain at 0 K, from structures that the learned potential PET-MAD proposed. Each functional has its own relaxations. Against measurements, the coupling of stress-free cells in r²SCAN+rVV10 had errors of −4 to +94% (7 values) in AlN and its alloys."], "members": [{"member": "Mg", "r²SCAN+rVV10": 25.3, "r²SCAN": 23.8, "PBEsol": 28.6, "LDA": 30.0}, {"member": "Ca", "r²SCAN+rVV10": 21.5, "r²SCAN": 20.3, "PBEsol": 24.9, "LDA": 26.3}, {"member": "Zn", "r²SCAN+rVV10": 19.6, "r²SCAN": 18.4, "PBEsol": 22.4, "LDA": 23.4}], "agreement": {"margin": 0.15, "all methods": {"on_each_member's_sign": {"agree": 3, "disagree": 0}, "on_each_pair's_order": {"agree": 3, "disagree": 0}}, "r²SCAN against r²SCAN+rVV10": {"on_each_member's_sign": {"agree": 3, "disagree": 0}, "on_each_pair's_order": {"agree": 3, "disagree": 0}, "mean_difference": -1.3, "mean_absolute_difference_as_percent_of_the_mean_size": 5.9, "mean_absolute_difference_in_changes_between_members_as_percent_of_their_mean_size": 5.3}, "PBEsol against r²SCAN+rVV10": {"on_each_member's_sign": {"agree": 3, "disagree": 0}, "on_each_pair's_order": {"agree": 3, "disagree": 0}, "mean_difference": 3.17, "mean_absolute_difference_as_percent_of_the_mean_size": 14.3, "mean_absolute_difference_in_changes_between_members_as_percent_of_their_mean_size": 10.5}, "LDA against r²SCAN+rVV10": {"on_each_member's_sign": {"agree": 3, "disagree": 0}, "on_each_pair's_order": {"agree": 3, "disagree": 0}, "mean_difference": 4.43, "mean_absolute_difference_as_percent_of_the_mean_size": 20.0, "mean_absolute_difference_in_changes_between_members_as_percent_of_their_mean_size": 17.5}}}, {"quantity": "the wurtzite phase's C33, in GPa", "methods_and_checks": ["DFT, for one domain at 0 K, from structures that the learned potential PET-MAD proposed. Each functional has its own relaxations. Against measurements, the stiffness of stress-free cells in r²SCAN+rVV10 had errors of −16 to +14% (19 values) in AlN and its alloys."], "members": [{"member": "Mg", "r²SCAN+rVV10": 214.0, "r²SCAN": 217.0, "PBEsol": 188.0, "LDA": 193.0}, {"member": "Ca", "r²SCAN+rVV10": 218.0, "r²SCAN": 220.0, "PBEsol": 191.0, "LDA": 198.0}, {"member": "Zn", "r²SCAN+rVV10": 239.0, "r²SCAN": 241.0, "PBEsol": 212.0, "LDA": 221.0}], "agreement": {"margin": 1.5, "all methods": {"on_each_member's_sign": {"agree": 3, "disagree": 0}, "on_each_pair's_order": {"agree": 3, "disagree": 0}}, "r²SCAN against r²SCAN+rVV10": {"on_each_member's_sign": {"agree": 3, "disagree": 0}, "on_each_pair's_order": {"agree": 3, "disagree": 0}, "mean_difference": 2.33, "mean_absolute_difference_as_percent_of_the_mean_size": 1.0, "mean_absolute_difference_in_changes_between_members_as_percent_of_their_mean_size": 4.0}, "PBEsol against r²SCAN+rVV10": {"on_each_member's_sign": {"agree": 3, "disagree": 0}, "on_each_pair's_order": {"agree": 3, "disagree": 0}, "mean_difference": -26.7, "mean_absolute_difference_as_percent_of_the_mean_size": 11.9, "mean_absolute_difference_in_changes_between_members_as_percent_of_their_mean_size": 4.0}, "LDA against r²SCAN+rVV10": {"on_each_member's_sign": {"agree": 3, "disagree": 0}, "on_each_pair's_order": {"agree": 3, "disagree": 0}, "mean_difference": -19.7, "mean_absolute_difference_as_percent_of_the_mean_size": 8.8, "mean_absolute_difference_in_changes_between_members_as_percent_of_their_mean_size": 12.0}}}]}